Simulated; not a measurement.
{"formula": "BaHf(PO4)2", "space_group": "C2/m", "property": "point defect", "of": {"defect": "interstitial H"}, "method": {"name": "DD-RSH-CAM supercell at one k-point, with the atoms held where r²SCAN left them after a search in PBEsol, and corrected for its size", "program": "VASP 6.6.1, with our DFT code for the band gap and the permittivities, and pydefect 0.10.1 for the correction", "known_error": "Hydrogen's levels were 0.13 eV from measured ones on average in eight semiconductors, though in wide gaps it came out deep where a shallow state is also seen."}, "notes": ["Charges from +1 to −3 were calculated, in a supercell of 48 atoms whose images lie 9.5 Å apart. There, at one mean-value k-point, away from Γ, VASP relaxed 17 defect structures with PBEsol, and then, with r²SCAN, the best at each charge that the defect held. A relaxation stops, often at its first step in the second functional, once it is predicted to gain under 4 meV more in the first or 8 meV in the second, and that gain is counted. One that runs out of steps may have up to 50 meV left. The size correction (after Kumagai and Oba) uses a static permittivity of 8.1 to 17.8 by axis.", "The study in r²SCAN has these doubts. A charge more negative than −1 would be unusual for this defect, and isn't counted. Its last electrons may be trapped on the host's atoms beside it. Whether a charge more negative than −1 is stable isn't known, since that turns on an energy that this method can't give. The hybrid ran only on its structures, so a level beside a charge of −2 isn't settled here either.", "Only its likeliest places were calculated, so a lower one may have been missed. Only the nearest neighbours are listed, so longer bonds may be left out.", "The remaining notes are on the crystal's structure and ground state.", "The gap in r²SCAN is typically 20 to 30% too narrow, by our tests."], "caution": "Some of these results are doubtful; see the notes after them.", "structure": {"cell": {"a": 8.546, "b": 5.313, "c": 7.892, "beta": 93.46}, "sites": [["Ba", "2a", 0, 0, 0], ["Hf", "2c", 0, 0, 0.5], ["P", "4i", 0.3636, 0, 0.719], ["O", "4i", 0.2282, 0, 0.5828], ["O", "4i", 0.313, 0, 0.8991], ["O", "8j", 0.0349, 0.2637, 0.3111]], "relaxed_in": "r²SCAN", "starting_structure": "a calculated one from the Materials Project"}, "values": {"host_band_gap_eV": 9.34, "stable_charges": [1, -1], "further_charges_may_be_stable": true, "transition_levels": [{"charges": "+1/-1", "above_valence_band_eV": 6.28, "below_conduction_band_eV": 3.07}]}, "ground_state": {"method": "r²SCAN", "program": "our DFT code", "energy_above_hull_meV_per_atom": 0, "magnetic_order": "none"}, "notes_on_the_results": {"notes": ["VASP then ran DD-RSH-CAM on four of the defect's structures and on the perfect cell, with the atoms held. Those are the states that were stable in r²SCAN or might become so, and the hybrid hasn't tested any other charge. The valence-band top is the perfect cell's highest level, moved by r²SCAN's step from its k-point to the true top, and the gap of 9.3 eV is DD-RSH-CAM's by our DFT code. These values leave out spin–orbit coupling, which narrows the ground state's gap by 0.02 eV. DD-RSH-CAM's share of exact exchange falls from 100% at short range to 35% at long range, which is the inverse of the crystal's electronic permittivity, and is half way between at 0.4 Å. Where a band edge is made of d levels whose shell isn't full, DD-RSH-CAM's gap can be far too wide: by 1 to 3 eV in the monoxides from MnO to NiO (Liu et al., 2020, J. Phys.: Condens. Matter 32, 015502). In our tests it is 0.7 eV too wide in TiO₂, whose shell is empty, and in LiCoO₂, whose cobalt has no moment, it is 6.5 eV where HSE06 gives 4.2.", "As the Fermi level rises through the gap, the defect's charge seems to go from +1 to −1, then −2. (+1/−1) lies 6.28 eV above the valence-band top and 3.07 eV below the conduction-band bottom. It takes more than one electron at once (negative U), and there the charge 0 lies 0.77 eV higher. (−1/−2) isn't settled, and came out 7.96 eV above the valence-band top and 1.38 eV below the conduction-band bottom.", "Counting from the valence-band top, the study from r²SCAN's energies, in HSE06's gap of 6.8 eV, has (+1/−1) at 4.45 eV; (−1/−2) at 6.56 eV. That puts (+1/−1) 2.37 eV and (−1/−2) 0.27 eV below HSE06's conduction-band bottom. Not all of that study's levels are settled.", "At a charge of +1, it has 2 O at 1.12 to 1.29 Å. At a charge of −1, it has 1 Hf at 1.90 Å. At a charge of −2, with one unpaired electron and 93% of the atoms' spin on one Hf, it has 1 Hf at 1.87 Å, and 2 O atoms have moved 0.8 to 1.1 Å away from it.", "At a charge of −2, DD-RSH-CAM leaves a force of 1.0 eV/Å, net of any in the perfect cell, on an atom, so that state might gain up to some tenths of an eV by relaxing."]}, "run_times": {"this_property": ["Our DFT code, r²SCAN DFPT permittivity and Born charges with their ground state (12 atoms, 48 k-points, further k-points of its own for the field's response): 11 s on 16 vCPUs (AMD EPYC).", "Our DFT code, RPA@r²SCAN dielectric matrix at one q-point with its ground state (12 atoms, 3 k-points, 746 empty bands, 150 eV screening cutoff): 12 s on 16 vCPUs (AMD EPYC).", "Our DFT code, DD-RSH-CAM single point (12 atoms, 30 k-points): 46 s on 16 vCPUs (AMD EPYC).", "Our DFT code, DD-RSH-CAM's screened stand-in single point with band energies (12 atoms, 30 k-points, bands at 3 k-points): 53 s on 16 vCPUs (AMD EPYC).", "Our DFT code, r²SCAN single point (12 atoms, 48 k-points): 9 s on 4 vCPUs (AMD EPYC).", "Our DFT code, HSE06 single point with band energies (12 atoms, 30 k-points, bands at 3 k-points): 56 s on 16 vCPUs (AMD EPYC).", "Our DFT code, r²SCAN single point with band energies (12 atoms, 108 k-points, bands at 4 k-points): 10 s on 4 vCPUs (AMD EPYC).", "Our DFT code, r²SCAN DFPT Γ-point phonons, permittivity and Born charges with their ground state (12 atoms, 48 k-points, further k-points of its own for the field's response): 26 s on 16 vCPUs (AMD EPYC).", "pydefect, finite-size charge corrections, 22 runs: 2 to 3 s each on 4 vCPUs, summing to 47 s.", "Its runs, timed or not, include those on the perfect crystal, and the semilocal search for the defect's structures."]}}